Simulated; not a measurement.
{"formula": "Sc4PtGa12", "space_group": "Im-3m", "property": "plasma frequency and Fermi velocity", "method": {"name": "r²SCAN", "program": "The DFT code and BoltzTraP2 26.3.1", "known_error": "In our tests on 28 metals, its plasma frequencies missed the measured ones by 13% in the median and were mostly too high, most of all in the magnets Fe and FeSn, at 1.7 and 2.6 times the measured."}, "notes": ["BoltzTraP2 interpolated the bands from 3276 irreducible k-points. The sums over the Fermi surface are at 300 K, without spin–orbit coupling. The plasma frequency is Drude's, unscreened. All electrons are taken to have one mean free path λ, which isn't calculated. Correlations that make electrons heavier are left out."], "values": {"plasma_frequency_eV": 3.35, "rms_fermi_velocity_1e5_m_per_s": 5.92, "resistivity_times_mean_free_path_1e-16_ohm_m2": 28.1}, "structure": {"cell": {"a": 8.334}, "sites": [["Sc", "8c", 0.25, 0.25, 0.25], ["Pt", "2a", 0, 0, 0], ["Ga", "12d", 0.25, 0, 0.5], ["Ga", "12e", 0.2975, 0, 0]], "relaxed_in": "r²SCAN", "starting_structure": "a calculated one from the Alexandria database"}, "ground_state": {"method": "r²SCAN", "program": "dft", "energy_above_hull_meV_per_atom": 14, "magnetic_order": "none"}, "notes_on_the_results": {"notes": ["On their own k-mesh, these sums have 0.21 states per eV and atom at the Fermi level."]}, "run_times": {"this_property": ["r²SCAN single point with band energies (17 atoms, 6×6×6 k-mesh, bands at 20 k-points): 18 s on 4 vCPUs (AMD EPYC).", "r²SCAN single point with band energies, 13 runs (17 atoms, 6×6×6 k-mesh): from 7 s (bands at 35 k-points) to 1.8 min (bands at 1,638 k-points) on 16 vCPUs, summing to 9.1 min.", "BoltzTraP2, band interpolation and Boltzmann transport, 6 runs (17 atoms, 7 bands): from 5 s (20 irreducible k-points) to 27 s (1,240 irreducible k-points) on 4 vCPUs (AMD EPYC), summing to 62 s.", "BoltzTraP2, band interpolation and Boltzmann transport (17 atoms, 7 bands, 3,276 irreducible k-points): 2.0 min on 32 vCPUs (Intel Xeon).", "Together these used 3.6 vCPU-hours."]}}